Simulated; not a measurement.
{"formula": "Y2MnCo3Ge4", "space_group": "P-4m2", "property": "orbital make-up of the electronic states", "method": {"name": "r²SCAN, with Löwdin's projections of the states", "program": "our DFT code", "known_error": "In our tests on 61 crystals, our DFT code and VASP agreed within 0.05 eV on a centre and 1 point on a share nine times in ten, but another choice of orbitals often changes a share by 10 to 60% of itself, and typically moves a centre by 0.1 eV, or by 0.3 for an early metal's d and 0.7 for a metal's p."}, "notes": ["Our DFT code projects the states on free atoms' orbitals, made orthogonal by Löwdin's method, and our own script averages over energy, so counts and shares are approximate.", "A shell's centre is the mean energy of the middle 80% of its filled states, over all its element's atoms, and its marks are the means around their 10% and 90% points. Its count includes its share of the bonds, so a formally empty shell has one too.", "Energies are from the Fermi level, and states are counted down to −12 eV, or −17 for Y 4d, Ge 4s and Ge 4p. A shell may have gaps between its marks, so its centre is a mean and needn't be a level. Weight in a distant band can pull a mark far out, and the centre too.", "Densities of states are of both spins, and are converged to about 5%, except beside narrow peaks and in dips. Those at the Fermi level are averaged over about 0.1 eV, so beside a steep edge they take in its tail.", "The rest of the states lies in shells that aren't named, such as most elements' outer s, or in no orbital, as between the atoms. Most metals' empty p shells aren't projected on, so their neighbours' counts and shares take in part of that weight.", "The d shell of Y is wide enough to take in part of the neighbours' states, so its weight in the filled states and at the Fermi level can be too high.", "The remaining notes are on the crystal's structure and ground state.", "r²SCAN puts the magnetic metals Cr, Fe and Co too low in energy beside many of their compounds, so one that has been made can seem unstable, most of all where that element is among its competing phases.", "r²SCAN can give a metal moments that are too large, or that the real one lacks, and can choose the wrong order."], "structure": {"cell": {"a": 4.021, "c": 10.103}, "sites": [["Y", "2g", 0, 0.5, 0.2648], ["Mn", "1a", 0, 0, 0], ["Co", "1b", 0.5, 0.5, 0], ["Co", "2g", 0, 0.5, 0.6197], ["Ge", "1c", 0.5, 0.5, 0.5], ["Ge", "1d", 0, 0, 0.5], ["Ge", "2g", 0, 0.5, 0.8483]], "relaxed_in": "r²SCAN", "starting_structure": "a calculated one from the Alexandria database"}, "values": {"filled_shells": {"Y 4d": {"electrons_per_atom": 2.2, "centre_eV": -2.68, "lower_mark_eV": -8.1, "upper_mark_eV": -0.4}, "Mn 3d": {"electrons_per_atom": 5.6, "centre_eV": -2.93, "lower_mark_eV": -4.3, "upper_mark_eV": -1.0}, "Co 3d": {"electrons_per_atom": 8.0, "centre_eV": -1.77, "lower_mark_eV": -3.6, "upper_mark_eV": -0.6}, "Ge 4s": {"electrons_per_atom": 1.4, "centre_eV": -9.09, "lower_mark_eV": -11.1, "upper_mark_eV": -5.0}, "Ge 4p": {"electrons_per_atom": 3.1, "centre_eV": -3.31, "lower_mark_eV": -6.2, "upper_mark_eV": -0.9}}, "states_at_the_fermi_level_per_eV_per_atom": 0.53, "mean_states_per_eV_per_atom_in_ranges_from_the_fermi_level": {"−1.5 to 0 eV": 1.21, "−0.3 to 0 eV": 0.64, "0 to 0.3 eV": 0.49, "0 to 1.5 eV": 0.49}, "shares_at_the_fermi_level_percent": {"Co 3d": 49, "Ge 4p": 19, "Y 4d": 18, "Mn 3d": 7, "Ge 4s": 2, "the rest": 6}, "states_at_the_fermi_level_per_eV_per_atom_of_its_element": {"Y 4d": 0.47, "Mn 3d": 0.36, "Co 3d": 0.87, "Ge 4s": 0.024, "Ge 4p": 0.25}}, "ground_state": {"method": "r²SCAN", "program": "our DFT code", "energy_above_hull_meV_per_atom": 58, "magnetic_order": "antiferromagnetic"}, "notes_on_the_results": {"notes": ["Within 1.5 eV of the Fermi level the density of states, per eV and atom and averaged over about 0.1 eV, is highest (2.25) at −1.25 eV. It stays above half of that from −1.53 to −0.98 eV, which reaches beyond those 1.5 eV. Within 1.5 eV of the Fermi level it is lowest (0.33) at +1.05 eV."]}, "run_times": {"this_property": ["Our DFT code, r²SCAN single point with density of states (20 atoms, 243 k-points, 1,024-point k-mesh for the density of states, spin-polarised): 2.6 min on 16 vCPUs (AMD EPYC)."]}}